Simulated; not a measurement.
{"formula": "CuIn4AlSe8", "space_group": "P-42m", "property": "shifts of the vibrations at Γ with pressure", "method": {"name": "harmonic modes at Γ, from force constants by displacements in r²SCAN+rVV10, in cells with 2% less and more volume, with the shape and atoms relaxed", "program": "The DFT code, with our own scripts for the modes and their slopes", "known_error": "In our tests on 14 insulators without moments, half of 62 measured slopes, all under 10 cm⁻¹ per GPa, were met within 0.4, and nine in ten within 1.1."}, "notes": ["A Grüneisen parameter is −d ln ν/d ln V, and a slope is that times the frequency over the bulk modulus, both at zero pressure and 0 K.", "Under 50 cm⁻¹ neither a Grüneisen parameter nor a slope counts as a value, since a small error in the forces can change them much.", "In our tests, two codes' Grüneisen parameters differed by up to 0.15 for lines above 170 cm⁻¹, and mostly by up to 0.4 for those from 90 to 150, and none under 90 was compared. For a line near 90 cm⁻¹ that pressure softens fast, they were −5.9 and −4.4.", "Polar modes are taken at their transverse frequencies.", "The remaining notes are on the crystal's structure and ground state.", "r²SCAN+rVV10 puts Cu's and Ag's filled d levels too high, so such a compound's gap is typically 0.6 to 1.1 eV too narrow, and can close."], "values": {"highest_mode_slope_cm-1_per_GPa": 6.0, "highest_mode_gruneisen_parameter": 0.62, "least_gruneisen_parameter_of_modes_from_50_cm-1": -0.8, "modes": [{"frequency_cm-1": 41, "symmetry": "E", "allowed_in": "Raman and infrared", "gruneisen_parameter": null, "slope_cm-1_per_GPa": null, "kinetic_energy_and_motion": "Se 43%, In 40%, Cu 17%"}, {"frequency_cm-1": 51, "symmetry": "A2", "allowed_in": "neither Raman nor infrared", "gruneisen_parameter": -0.8, "slope_cm-1_per_GPa": -1.1, "kinetic_energy_and_motion": "In 66%, Se 34%"}, {"frequency_cm-1": 52, "symmetry": "E", "allowed_in": "Raman and infrared", "gruneisen_parameter": 0.8, "slope_cm-1_per_GPa": 1.0, "kinetic_energy_and_motion": "Se 46%, In 41%"}, {"frequency_cm-1": 65, "symmetry": "B1", "allowed_in": "Raman", "gruneisen_parameter": 0.4, "slope_cm-1_per_GPa": 0.8, "kinetic_energy_and_motion": "In 73%, Se 27%"}, {"frequency_cm-1": 67, "symmetry": "B2", "allowed_in": "Raman and infrared", "gruneisen_parameter": -0.2, "slope_cm-1_per_GPa": -0.5, "kinetic_energy_and_motion": "Cu 55%, Se 44%"}, {"frequency_cm-1": 71, "symmetry": "A1", "allowed_in": "Raman", "gruneisen_parameter": 1.7, "slope_cm-1_per_GPa": 3.2, "kinetic_energy_and_motion": "Se 55%, In 45%"}, {"frequency_cm-1": 73, "symmetry": "E", "allowed_in": "Raman and infrared", "gruneisen_parameter": 0.1, "slope_cm-1_per_GPa": 0.2, "kinetic_energy_and_motion": "Se 67%, In 25%"}, {"frequency_cm-1": 78, "symmetry": "E", "allowed_in": "Raman and infrared", "gruneisen_parameter": 0.1, "slope_cm-1_per_GPa": 0.1, "kinetic_energy_and_motion": "In 51%, Se 48%"}, {"frequency_cm-1": 89, "symmetry": "E", "allowed_in": "Raman and infrared", "gruneisen_parameter": 0.0, "slope_cm-1_per_GPa": 0.0, "kinetic_energy_and_motion": "Se 48%, In 45%"}, {"frequency_cm-1": 122, "symmetry": "B2", "allowed_in": "Raman and infrared", "gruneisen_parameter": 0.2, "slope_cm-1_per_GPa": 0.6, "kinetic_energy_and_motion": "Se 86%"}, {"frequency_cm-1": 130, "symmetry": "A1", "allowed_in": "Raman", "gruneisen_parameter": 1.5, "slope_cm-1_per_GPa": 5.1, "kinetic_energy_and_motion": "Se 99%"}, {"frequency_cm-1": 142, "symmetry": "B2", "allowed_in": "Raman and infrared", "gruneisen_parameter": 0.9, "slope_cm-1_per_GPa": 3.3, "kinetic_energy_and_motion": "Se 83%"}, {"frequency_cm-1": 160, "symmetry": "A1", "allowed_in": "Raman", "gruneisen_parameter": 0.9, "slope_cm-1_per_GPa": 4.0, "kinetic_energy_and_motion": "Se 94%"}, {"frequency_cm-1": 165, "symmetry": "B2", "allowed_in": "Raman and infrared", "gruneisen_parameter": 0.6, "slope_cm-1_per_GPa": 2.6, "kinetic_energy_and_motion": "Se 72%, Cu 23%; stretches Cu–Se"}, {"frequency_cm-1": 165, "symmetry": "E", "allowed_in": "Raman and infrared", "gruneisen_parameter": 1.3, "slope_cm-1_per_GPa": 5.7, "kinetic_energy_and_motion": "Cu 51%, Se 36%; stretches Cu–Se"}, {"frequency_cm-1": 173, "symmetry": "A2", "allowed_in": "neither Raman nor infrared", "gruneisen_parameter": 0.99, "slope_cm-1_per_GPa": 4.5, "kinetic_energy_and_motion": "Se 94%"}, {"frequency_cm-1": 175, "symmetry": "E", "allowed_in": "Raman and infrared", "gruneisen_parameter": 1.17, "slope_cm-1_per_GPa": 5.4, "kinetic_energy_and_motion": "Se 60%, In 34%"}, {"frequency_cm-1": 189, "symmetry": "E", "allowed_in": "Raman and infrared", "gruneisen_parameter": 0.82, "slope_cm-1_per_GPa": 4.1, "kinetic_energy_and_motion": "Se 68%, In 30%"}, {"frequency_cm-1": 191, "symmetry": "B1", "allowed_in": "Raman", "gruneisen_parameter": 1.03, "slope_cm-1_per_GPa": 5.2, "kinetic_energy_and_motion": "Se 97%"}, {"frequency_cm-1": 195, "symmetry": "A1", "allowed_in": "Raman", "gruneisen_parameter": 0.64, "slope_cm-1_per_GPa": 3.3, "kinetic_energy_and_motion": "Se 98%"}, {"frequency_cm-1": 212, "symmetry": "E", "allowed_in": "Raman and infrared", "gruneisen_parameter": 0.99, "slope_cm-1_per_GPa": 5.5, "kinetic_energy_and_motion": "Se 52%, In 47%"}, {"frequency_cm-1": 213, "symmetry": "B2", "allowed_in": "Raman and infrared", "gruneisen_parameter": 0.8, "slope_cm-1_per_GPa": 4.5, "kinetic_energy_and_motion": "In 56%, Se 44%"}, {"frequency_cm-1": 221, "symmetry": "A2", "allowed_in": "neither Raman nor infrared", "gruneisen_parameter": 1.07, "slope_cm-1_per_GPa": 6.2, "kinetic_energy_and_motion": "Se 72%, In 28%"}, {"frequency_cm-1": 222, "symmetry": "E", "allowed_in": "Raman and infrared", "gruneisen_parameter": 0.85, "slope_cm-1_per_GPa": 5.0, "kinetic_energy_and_motion": "Se 64%, In 36%"}, {"frequency_cm-1": 232, "symmetry": "B1", "allowed_in": "Raman", "gruneisen_parameter": 1.15, "slope_cm-1_per_GPa": 7.0, "kinetic_energy_and_motion": "Se 75%, In 25%"}, {"frequency_cm-1": 239, "symmetry": "A1", "allowed_in": "Raman", "gruneisen_parameter": 0.75, "slope_cm-1_per_GPa": 4.7, "kinetic_energy_and_motion": "Se 54%, In 46%"}, {"frequency_cm-1": 318, "symmetry": "B2", "allowed_in": "Raman and infrared", "gruneisen_parameter": 0.16, "slope_cm-1_per_GPa": 1.3, "kinetic_energy_and_motion": "Al 82%, Se 17%; stretches Al–Se"}, {"frequency_cm-1": 365, "symmetry": "E", "allowed_in": "Raman and infrared", "gruneisen_parameter": 0.62, "slope_cm-1_per_GPa": 6.0, "kinetic_energy_and_motion": "Al 84%; stretches Al–Se"}], "bulk_modulus_GPa": 38, "percent_change_of_axes_for_1_percent_of_volume": {"a": 0.34, "c": 0.33}}, "structure": {"cell": {"a": 5.789, "c": 11.211}, "sites": [["Cu", "1a", 0, 0, 0], ["In", "4m", 0, 0.5, 0.2447], ["Al", "1b", 0.5, 0.5, 0.5], ["Se", "4n", 0.2436, 0.2436, 0.3952], ["Se", "4n", 0.2562, 0.2562, 0.8927]], "relaxed_in": "r²SCAN+rVV10", "starting_structure": "a calculated one, made by putting other elements into a structure from the Materials Project or the Crystallography Open Database and relaxing it with the learned potential PET-OMat"}, "ground_state": {"method": "r²SCAN+rVV10", "program": "dft", "energy_above_hull_meV_per_atom": 8, "magnetic_order": "none"}, "notes_on_the_results": {"notes": ["A separate calculation of its harmonic spectrum, by frozen waves, found no imaginary mode at its own wavevectors."]}, "run_times": {"this_property": ["r²SCAN+rVV10 relaxation in a fixed cell, 5 runs (14 atoms, 100 k-points): from 13 s (1 step) to 35 s (4 steps) on 16 vCPUs (AMD EPYC), summing to 2.1 min.", "r²SCAN+rVV10 finite-difference Γ-point phonons with their ground state, 4 runs (14 atoms): from 4.0 min (100 k-points) to 15 min (400 k-points) on 16 vCPUs (Intel Xeon), summing to 45 min.", "Together these used 13 vCPU-hours."]}}